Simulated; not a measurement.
{"formula": "Y2Pd2Cu", "space_group": "Immm", "property": "relaxed structure and formation energy", "method": {"name": "r²SCAN", "program": "dft", "known_error": "On alloys and other crystals with few anions or none in our tests, it missed measured formation enthalpies by 0.05 eV per atom and volumes by 1.5% on average. Its competing phases and elements may have used any of our builds. Put on one zero, their energies agreed within 0.13 meV per atom in nine of ten, but about one magnetic run in fifty ended in another state."}, "notes": ["A learned potential took the relaxation's first steps, and DFT finished it. No distortion of lower symmetry was looked for, except any that an order of spins or orbitals brings, so the crystal may be unstable against one.", "The hull is built from a list of measured and predicted phases of these elements, in the same method. Most of those were relaxed by a learned potential and then loosely by DFT, which in a few left the potential's cell as it was.", "In our tests the cohesive energies of 22 transition metals missed by 0.4 eV per atom on average, and a compound carries its elements' errors in proportion.", "The states at the Fermi level are averaged over about 0.1 eV.", "The formation energy is relative to hcp Y (ferromagnetic in r²SCAN, unlike the real metal; the moments lower that metal by about 40 meV per Y atom), fcc Pd (ferromagnetic in r²SCAN, unlike the real metal; the moments lower that metal by about 10 meV per Pd atom) and fcc Cu.", "Our list of phases has no other structure of this formula, so none was compared."], "structure": {"cell": {"a": 4.254, "b": 5.738, "c": 8.25}, "sites": [["Y", "4i", 0, 0, 0.2956], ["Pd", "4g", 0, 0.264, 0], ["Cu", "2b", 0, 0.5, 0.5]], "relaxed_in": "r²SCAN", "before_relaxation": {"source": "a guess, made by putting other elements into a known structure and scaling its cell", "space_group": "Immm", "cell": {"a": 4.352, "b": 5.572, "c": 8.51}, "sites": [["Y", "4i", 0, 0, 0.2965], ["Pd", "4g", 0, 0.2698, 0], ["Cu", "2b", 0, 0.5, 0.5]]}}, "values": {"formation_energy_eV_per_atom": -0.695, "energy_above_hull_meV_per_atom": 55, "cohesive_energy_eV_per_atom": 4.76, "band_gap_eV": 0.0, "states_at_fermi_level_per_eV_per_atom": 0.49, "unenhanced_sommerfeld_coefficient_mJ_per_K2_per_mol_of_atoms": 1.16, "density_g_per_cm3": 7.49, "volume_Å3_per_atom": 20.14, "magnetic_order": "none", "dimensions_of_bonding": 3, "is_polar": false, "nearest_neighbours_Å": {"Pd–Cu": 2.61, "Y–Pd": 2.87}, "neighbours": {"Y": "6 Pd (2 at 2.87 and 4 at 3.03 Å), 4 Cu (2 at 3.24 and 2 at 3.33 Å) and 5 Y (1 at 3.37 and 4 at 3.65 Å)", "Pd": "2 Cu at 2.61 Å, 2 Pd at 2.71 and 3.03 Å and 6 Y (2 at 2.87 and 4 at 3.03 Å)", "Cu": "4 Pd at 2.61 Å and 8 Y (4 at 3.24 and 4 at 3.33 Å) [distorted icosahedron]"}, "lowest_mixture_of_other_formulas": [{"formula": "YPd", "space_group": "Cmcm", "share_of_atoms": 0.48, "formation_energy_eV_per_atom": -0.921, "structure_is_from": "the Materials Project"}, {"formula": "Y3Pd4", "space_group": "R-3", "share_of_atoms": 0.28, "formation_energy_eV_per_atom": -0.933, "structure_is_from": "the Materials Project"}, {"formula": "YCu5", "space_group": "P6/mmm", "share_of_atoms": 0.24, "formation_energy_eV_per_atom": -0.194, "structure_is_from": "the Materials Project"}], "energy_above_that_mixture_meV_per_atom": 55}, "notes_on_the_results": {"notes": ["No lower state came from starting with parallel or opposed spins."]}, "run_times": {"relaxation_and_ground_state": ["The learned potential PET-MAD, first guess at the structure, which DFT may not use (5 atoms): 11 s on 4 vCPUs (AMD EPYC).", "r²SCAN single point, 9 runs: from 9 s (5 atoms, 96 k-points, spin-polarised) to 28 s (10 atoms, 180 k-points, spin-polarised, light settings) on 4 vCPUs (AMD EPYC), summing to 2.3 min.", "r²SCAN single point, 2 runs (10 atoms, 180 k-points, spin-polarised, light settings): 10 s each on 16 vCPUs (AMD EPYC).", "r²SCAN relaxation (5 atoms, 576 k-points, 5 steps): 8 s on 16 vCPUs (AMD EPYC).", "r²SCAN single point with band energies (5 atoms, 576 k-points, bands at 331 k-points): 19 s on 4 vCPUs (AMD EPYC).", "Together these used 19 vCPU-minutes."]}}